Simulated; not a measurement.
{"formula": "HgSe", "space_group": "F-43m", "property": "Raman spectrum", "method": {"name": "harmonic modes at Γ, from force constants by displacements in r²SCAN+rVV10", "program": "The DFT code, with our own scripts for the modes and their symmetries", "known_error": "In our tests on 8 metals, half of 23 measured Raman lines were met within 2.1%, but three were 13 to 15% off."}, "notes": ["The lines' areas aren't calculated.", "The k-points can move a metal's low modes far: in our tests a denser mesh raised one by half in one metal, and made a large imaginary one real in another.", "The values leave out spin–orbit coupling.", "The remaining notes are on the crystal's structure and ground state.", "A real form can lie above another if it is made at high pressure or temperature. DFT can also misrank two forms, as r²SCAN puts rutile above anatase, and hcp Co above bcc."], "caution": "Some of these results are doubtful; see the notes after them.", "structure": {"cell": {"a": 6.145}, "sites": [["Hg", "4a", 0, 0, 0], ["Se", "4c", 0.25, 0.25, 0.25]], "relaxed_in": "r²SCAN+rVV10", "starting_structure": "a measured one from the Crystallography Open Database"}, "values": {"lines_allowed_by_symmetry": 1, "strongest_line_cm-1": 121, "strongest_line_percent_of_area": null, "strongest_line_efficiency_1e-9_per_cm_per_sr": null, "total_efficiency_1e-9_per_cm_per_sr": null, "lines": [{"frequency_cm-1": 121, "symmetry": "T2", "kinetic_energy_and_motion": "Se 72%, Hg 28%"}], "optical_modes_by_where_symmetry_allows_them": {"Raman and infrared": "T2"}}, "measured": ["The measured highest Raman-active phonon that isn't an LO mode is 133 cm⁻¹, at 90 K, by Raman scattering, on a single crystal (quoted by Cardona et al., arXiv:0908.2634, 2009).", "A measured frequency includes anharmonicity, which a harmonic one leaves out, and a mode that the measurement doesn't see can lie higher."], "ground_state": {"method": "r²SCAN+rVV10", "program": "dft", "energy_above_hull_meV_per_atom": 24, "magnetic_order": "none"}, "notes_on_the_results": {"notes": ["This crystal's measured lines, matched by symmetry and order, are as quoted by Cardona et al. (arXiv:0908.2634; at 90 K).", "In r²SCAN+rVV10 the crystal has no gap, so any laser would be in resonance.", "In its harmonic spectrum, by frozen waves, a mode at Γ or on the zone's boundary is too soft, beside the calculation's noise, to be sure of its frequency or that it's real.", "The remaining notes are on the crystal's structure and ground state.", "The crystal lies 24 meV per atom above another structure of this formula, one from the Materials Project in space group P3_221.", "The ground state's bands, in r²SCAN+rVV10, touch or overlap only slightly, and that functional can close a real gap."]}, "run_times": {"this_property": ["r²SCAN+rVV10 finite-difference Γ-point phonons with their ground state (2 atoms, 15×15×15 k-mesh): 21 s on 16 vCPUs (AMD EPYC)."]}}